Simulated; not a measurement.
{"material": "NiSi₂ on c-BN(110)", "family": "contacts to nitride semiconductors", "design": {"semiconductor": "c-BN", "face": "(110)", "contact": "NiSi2"}, "name": "NiSi₂ on c-BN(110)", "semiconductor": "c-BN", "semiconductor_face": "(110)", "contact": "NiSi2", "contact_structure": "fluorite type", "contact_space_group": "Fm-3m", "spin": "none, so any magnetic order is left out", "terminating_element": null, "segregated_element": null, "method": "Periodic cells of alternating semiconductor and contact, each with two interfaces and its own orientation of the contact, which takes the strain. The learned potential PET-MAD chose each cell's endings and arrangement. Our DFT code then relaxed all but the semiconductor's middle in r²SCAN (PAW, 480 eV). A barrier joins r²SCAN's Fermi level to the bulk's HSE06 band edges through the electrostatic potential in that middle, with spin–orbit coupling in the valence edge. It and the interface energy are means of the cell's two interfaces. The interface energy is against the bulk semiconductor and the strained contact, whose strain energy is the learned potential's, at the chemical potentials given, which are in the middle of any range that is left free, and against the pure element for any added atoms. That with no reservoir has each cell at the potentials that favour it least, of those that the two crystals allow. A relaxation has settled once its forces are under 0.12 eV/Å and the next step promises under 0.03 eV, or once they are under 0.35 eV/Å and two steps have gained under 0.03 eV.", "check_against_measurements": {"summary": "This method failed its comparison with measurements on such contacts. Against published electron barriers of 13 contacts on GaN and AlN, it was 1.16 eV off (root mean square), though studies of n-type and p-type layers differ by more than that among themselves. Within one study, the difference between two contacts was 1.00 eV off, which is worse than the 0.42 eV of predicting none. AlGaN₂, BN, most compounds and interface energies are unchecked. That comparison came before the search was made to favour stoichiometric faces, and a rerun of most of its cases was still worse than predicting none. The calculated gaps of GaN and AlN are 3.15 and 5.61 eV, against a measured 3.43 (Liu et al., MRS Proceedings) and 6.02 (Physical Review B 82, 075208, 2010). So these values are this method's, and aren't known to be a real contact's.", "properties": {}}, "notes": ["every interface is clean and at 0 K; the search lets the outer 3 to 4 Å of each crystal mix, which for a reactive metal can take up most or all of the contact, as that may be only 11 Å thick", "the search is short and can miss the lowest arrangement, and the barriers have no image lowering or band bending", "the k-mesh is shifted to leave out the zone's centre, so states at a band's very edge aren't sampled; a negative barrier means that the Fermi level lies in the band, and its size is rough", "VASP supplied the band edges' small steps from the k-mesh to the true extrema, and the spin–orbit shift", "in choosing the cells, any more or less N than a stoichiometric face has was priced at whichever end of the semiconductor's range of chemical potentials favours it least"], "electron_barrier_eV": 2.62, "hole_barrier_eV": 3.16, "hse06_band_gap_eV": 5.78, "interface_energy_J_per_m2": 3.47, "interface_energy_with_no_reservoir_J_per_m2": 3.82, "values_are": "means over the cells", "cells_without_a_result": 0, "barrier_standard_error_eV": 0.14, "barrier_standard_error_is": "from the 0.27 eV by which such a contact's cells usually scatter", "chemical_potentials_against_the_elements_eV": {"B": -1.32, "N": -1.32, "Ni": -0.53, "Si": -0.26}, "cells": [{"contact_face": "(100)", "contact_strains_percent": [0.6, -5.1], "area_angstrom2": 55.4, "formula": "B96N96Ni26Si40", "electron_barrier_eV": 2.63, "hole_barrier_eV": 3.15, "interface_energy_J_per_m2": 3.54, "k_mesh": [6, 4, 1], "largest_force_eV_per_angstrom": 0.225, "relaxation_settled": true, "thickest_mixed_layer_angstrom": 0.0, "contact_atoms": 66, "contact_atoms_over_3.6_angstrom_from_the_semiconductors": 40, "structure_from_the_learned_potential": {"lattice_angstrom": [[5.11, 0.0, 0.0], [0.0, 10.84, 0.0], [-1.272, -1.802, 36.271]], "species": ["Ni", "Ni", "Ni", "Ni", "Si", "Si", "Si", "Si", "Si", "Si", "Si", "Si", "Ni", "Ni", "Ni", "Ni", "Ni", "N", "N", "N", "N", "N", "N", "B", "B", "B", "B", "B", "B", "N", "N", "B", "N", "N", "N", "B", "N", "B", "B", "B", "B", "N", "N", "N", "N", "N", "B", "N", "B", "B", "B", "B", "B", "B", "N", "B", "N", "B", "B", "N", "N", "B", "N", "N", "B", "N", "N", "N", "N", "N", "B", "B", "N", "B", "B", "B", "B", "N", "N", "N", "N", "N", "N", "B", "B", "B", "B", "B", "B", "N", "N", "N", "N", "N", "N", "B", "B", "B", "B", "B", "B", "N", "N", "N", "N", "N", "N", "B", "B", "B", "B", "B", "B", "N", "N", "N", "N", "N", "N", "B", "B", "B", "B", "B", "B", "N", "N", "N", "N", "N", "N", "B", "B", "B", "B", "B", "B", "N", "N", "N", "N", "N", "N", "B", "B", "B", "B", "B", "B", "N", "B", "B", "N", "B", "B", "N", "N", "B", "N", "B", "N", "B", "N", "N", "B", "B", "N", "B", "B", "N", "N", "N", "B", "B", "B", "B", "B", "B", "B", "N", "N", "N", "N", "N", "N", "B", "B", "B", "B", "B", "N", "N", "N", "N", "B", "N", "N", "B", "B", "B", "B", "B", "B", "N", "N", "N", "N", "N", "N", "Ni", "Ni", "Ni", "Ni", "Ni", "Si", "Si", "Si", "Si", "Si", "Si", "Si", "Si", "Ni", "Ni", "Ni", "Ni", "Si", "Si", "Si", "Si", "Si", "Si", "Si", "Si", "Ni", "Ni", "Ni", "Ni", "Si", "Si", "Si", "Si", "Si", "Si", "Si", "Si", "Ni", "Ni", "Ni", "Ni", "Si", "Si", "Si", "Si", "Si", "Si", "Si", "Si"], "cartesian_positions_angstrom": [[0.003, 4.075, -14.137], [2.556, 1.399, -14.095], [0.003, 9.638, -14.052], [2.558, 6.796, -13.992], [3.834, 2.741, -12.715], [3.884, 8.276, -12.665], [1.281, 2.74, -12.712], [1.23, 8.274, -12.667], [1.253, 5.314, -12.63], [3.865, 5.314, -12.629], [3.838, 0.138, -12.54], [1.275, 0.14, -12.536], [0.003, 6.835, -11.478], [2.557, 6.833, -11.467], [2.557, 9.51, -11.402], [2.563, 3.971, -11.326], [0.002, 1.585, -11.265], [2.548, 2.686, -9.614], [5.111, 6.222, -9.56], [-0.008, 2.63, -9.552], [2.555, 6.256, -9.545], [0.003, 9.857, -9.514], [2.558, 9.858, -9.5], [1.269, 1.919, -9.448], [3.827, 1.918, -9.452], [3.827, 5.534, -9.362], [1.283, 5.534, -9.363], [3.85, 9.161, -9.377], [1.266, 9.16, -9.376], [1.282, 0.881, -8.326], [3.82, 0.878, -8.334], [5.108, -0.008, -8.319], [3.828, 4.476, -8.318], [3.836, 8.082, -8.323], [1.278, 8.08, -8.32], [0.002, 3.604, -8.308], [1.284, 4.477, -8.322], [2.55, 0.008, -8.301], [2.555, 3.583, -8.307], [5.112, 7.216, -8.289], [2.559, 7.224, -8.281], [5.108, 2.7, -7.031], [2.554, 2.697, -7.03], [2.557, 9.929, -7.019], [0.001, 6.311, -7.019], [-0.001, 9.936, -7.014], [1.276, 1.801, -7.001], [2.555, 6.31, -7.015], [3.832, 1.798, -7.007], [3.837, 9.033, -6.99], [1.275, 9.034, -6.987], [3.835, 5.416, -6.978], [1.277, 5.417, -6.983], [2.555, 3.599, -5.738], [1.276, 0.892, -5.742], [-0.0, 3.601, -5.736], [3.832, 8.12, -5.741], [0.001, -0.004, -5.736], [2.552, -0.007, -5.735], [3.831, 0.888, -5.749], [3.831, 4.5, -5.74], [5.11, 7.222, -5.731], [1.277, 4.5, -5.747], [1.278, 8.117, -5.739], [2.556, 7.222, -5.729], [5.108, 2.703, -4.473], [2.558, 2.703, -4.473], [0.002, 6.319, -4.47], [-0.004, 9.936, -4.473], [2.55, 9.934, -4.47], [3.834, 1.8, -4.463], [1.279, 1.806, -4.458], [2.558, 6.318, -4.472], [1.274, 9.033, -4.455], [3.83, 9.034, -4.455], [3.836, 5.416, -4.455], [1.28, 5.416, -4.459], [3.832, 4.517, -3.194], [3.832, 8.13, -3.194], [3.832, 0.903, -3.194], [1.278, 4.517, -3.194], [1.278, 8.13, -3.194], [1.278, 0.903, -3.194], [0.0, 7.227, -3.194], [0.0, 0.0, -3.194], [0.0, 3.613, -3.194], [2.555, 7.227, -3.194], [2.555, 0.0, -3.194], [2.555, 3.613, -3.194], [0.0, 6.323, -1.916], [0.0, 9.936, -1.916], [0.0, 2.71, -1.916], [2.555, 6.323, -1.916], [2.555, 9.936, -1.916], [2.555, 2.71, -1.916], [1.278, 9.033, -1.916], [1.278, 1.807, -1.916], [1.278, 5.42, -1.916], [3.832, 9.033, -1.916], [3.832, 1.807, -1.916], [3.832, 5.42, -1.916], [1.278, 8.13, -0.639], [1.278, 0.903, -0.639], [1.278, 4.517, -0.639], [3.832, 8.13, -0.639], [3.832, 0.903, -0.639], [3.832, 4.517, -0.639], [2.555, 0.0, -0.639], [2.555, 3.613, -0.639], [2.555, 7.227, -0.639], [5.11, 0.0, -0.639], [5.11, 3.613, -0.639], [5.11, 7.227, -0.639], [2.555, 9.936, 0.639], [2.555, 2.71, 0.639], [2.555, 6.323, 0.639], [0.0, 9.936, 0.639], [0.0, 2.71, 0.639], [0.0, 6.323, 0.639], [3.832, 1.807, 0.639], [3.832, 5.42, 0.639], [3.832, 9.033, 0.639], [1.278, 1.807, 0.639], [1.278, 5.42, 0.639], [1.278, 9.033, 0.639], [3.832, 0.903, 1.916], [3.832, 4.517, 1.916], [3.832, 8.13, 1.916], [1.278, 0.903, 1.916], [1.278, 4.517, 1.916], [1.278, 8.13, 1.916], [0.0, 3.613, 1.916], [0.0, 7.227, 1.916], [0.0, 0.0, 1.916], [2.555, 3.613, 1.916], [2.555, 7.227, 1.916], [2.555, 0.0, 1.916], [0.0, 2.71, 3.194], [0.0, 6.323, 3.194], [0.0, 9.936, 3.194], [2.555, 2.71, 3.194], [2.555, 6.323, 3.194], [2.555, 9.936, 3.194], [1.278, 5.42, 3.194], [1.278, 9.033, 3.194], [1.278, 1.807, 3.194], [3.832, 5.42, 3.194], [3.832, 9.033, 3.194], [3.832, 1.807, 3.194], [3.83, 4.516, 4.475], [-0.002, 3.611, 4.455], [2.552, 7.227, 4.457], [1.274, 8.13, 4.471], [2.555, 3.609, 4.46], [5.11, 7.225, 4.457], [1.278, 0.899, 4.474], [1.276, 4.511, 4.469], [0.002, -0.004, 4.464], [3.83, 8.126, 4.47], [2.556, -0.003, 4.465], [3.833, 0.897, 4.471], [3.83, 5.418, 5.734], [-0.005, 2.696, 5.741], [2.552, 6.315, 5.743], [1.274, 1.797, 5.738], [1.278, 5.414, 5.73], [5.108, 6.311, 5.743], [3.828, 9.031, 5.734], [1.274, 9.028, 5.737], [2.55, 2.696, 5.747], [2.548, 9.926, 5.75], [-0.004, 9.928, 5.752], [3.828, 1.795, 5.736], [2.556, 3.612, 6.985], [5.112, 3.611, 6.982], [2.56, 7.231, 6.992], [5.116, 7.229, 6.991], [2.553, -0.002, 7.006], [0.001, -0.003, 7.008], [1.277, 4.504, 7.015], [3.838, 8.127, 7.016], [3.835, 4.505, 7.015], [1.282, 8.126, 7.012], [1.275, 0.899, 7.034], [3.833, 0.894, 7.029], [3.829, 5.418, 8.283], [1.274, 5.408, 8.287], [1.275, 1.802, 8.316], [3.825, 1.787, 8.305], [3.839, 9.054, 8.298], [5.101, 2.672, 8.319], [2.549, 6.274, 8.319], [-0.003, 6.273, 8.319], [2.552, 2.675, 8.322], [1.283, 9.03, 8.312], [2.564, 9.92, 8.33], [5.111, 9.922, 8.333], [0.02, 7.362, 9.364], [2.547, 7.36, 9.366], [2.548, 3.729, 9.368], [-0.018, 3.73, 9.364], [0.014, 0.127, 9.45], [2.564, 0.114, 9.46], [3.838, 8.059, 9.492], [1.285, 8.058, 9.506], [3.82, 4.452, 9.55], [1.292, 0.833, 9.557], [1.265, 4.419, 9.561], [3.841, 0.891, 9.61], [1.287, 10.63, 11.271], [3.837, 2.181, 11.322], [3.837, 7.718, 11.402], [3.831, 5.04, 11.471], [1.276, 5.039, 11.479], [2.555, 9.185, 12.535], [0.008, 9.181, 12.541], [0.031, 3.518, 12.628], [2.527, 3.52, 12.63], [2.507, 6.481, 12.663], [2.562, 0.946, 12.711], [0.051, 6.482, 12.665], [5.111, 0.946, 12.712], [3.837, 4.998, 13.995], [1.283, 7.841, 14.052], [3.835, 10.443, 14.093], [1.282, 2.278, 14.134], [2.568, 0.947, 15.438], [2.563, 9.108, 15.417], [0.002, 9.107, 15.414], [0.005, 6.397, 15.334], [2.56, 6.398, 15.334], [2.565, 3.685, 15.38], [0.0, 3.685, 15.379], [-0.003, 0.947, 15.438], [3.838, 2.346, 16.776], [1.282, 10.444, 16.806], [3.838, 7.714, 16.752], [1.283, 5.051, 16.731], [0.006, 0.983, 18.135], [0.007, 9.065, 18.135], [2.562, 9.066, 18.134], [2.563, 6.377, 18.134], [0.007, 6.378, 18.135], [0.008, 3.705, 18.135], [2.562, 3.706, 18.135], [2.562, 0.982, 18.135], [1.284, 2.344, 19.494], [3.838, 10.442, 19.465], [1.285, 7.713, 19.517], [3.84, 5.05, 19.539], [2.555, 0.944, 20.831], [2.56, 9.104, 20.855], [0.01, 9.104, 20.854], [0.009, 6.394, 20.935], [2.562, 6.395, 20.935], [2.559, 3.683, 20.89], [0.014, 3.684, 20.89], [0.016, 0.943, 20.831]]}, "structure_relaxed_in_r2scan": {"lattice_angstrom": [[5.11, 0.0, 0.0], [0.0, 10.84, 0.0], [-1.276, -1.825, 36.281]], "species": ["Ni", "Ni", "Ni", "Ni", "Si", "Si", "Si", "Si", "Si", "Si", "Si", "Si", "Ni", "Ni", "Ni", "Ni", "Ni", "N", "N", "N", "N", "N", "N", "B", "B", "B", "B", "B", "B", "N", "N", "B", "N", "N", "N", "B", "N", "B", "B", "B", "B", "N", "N", "N", "N", "N", "B", "N", "B", "B", "B", "B", "B", "B", "N", "B", "N", "B", "B", "N", "N", "B", "N", "N", "B", "N", "N", "N", "N", "N", "B", "B", "N", "B", "B", "B", "B", "N", "N", "N", "N", "N", "N", "B", "B", "B", "B", "B", "B", "N", "N", "N", "N", "N", "N", "B", "B", "B", "B", "B", "B", "N", "N", "N", "N", "N", "N", "B", "B", "B", "B", "B", "B", "N", "N", "N", "N", "N", "N", "B", "B", "B", "B", "B", "B", "N", "N", "N", "N", "N", "N", "B", "B", "B", "B", "B", "B", "N", "N", "N", "N", "N", "N", "B", "B", "B", "B", "B", "B", "N", "B", "B", "N", "B", "B", "N", "N", "B", "N", "B", "N", "B", "N", "N", "B", "B", "N", "B", "B", "N", "N", "N", "B", "B", "B", "B", "B", "B", "B", "N", "N", "N", "N", "N", "N", "B", "B", "B", "B", "B", "N", "N", "N", "N", "B", "N", "N", "B", "B", "B", "B", "B", "B", "N", "N", "N", "N", "N", "N", "Ni", "Ni", "Ni", "Ni", "Ni", "Si", "Si", "Si", "Si", "Si", "Si", "Si", "Si", "Ni", "Ni", "Ni", "Ni", "Si", "Si", "Si", "Si", "Si", "Si", "Si", "Si", "Ni", "Ni", "Ni", "Ni", "Si", "Si", "Si", "Si", "Si", "Si", "Si", "Si", "Ni", "Ni", "Ni", "Ni", "Si", "Si", "Si", "Si", "Si", "Si", "Si", "Si"], "cartesian_positions_angstrom": [[0.001, 4.206, -14.152], [2.556, 1.536, -14.059], [0.001, 9.748, -14.067], [2.556, 6.905, -13.965], [3.828, 2.891, -12.65], [3.888, 8.388, -12.66], [1.284, 2.891, -12.649], [1.224, 8.388, -12.66], [1.224, 5.424, -12.603], [3.889, 5.424, -12.602], [3.828, 0.242, -12.509], [1.283, 0.242, -12.509], [0.001, 6.973, -11.436], [2.556, 6.881, -11.44], [2.556, 9.572, -11.377], [2.557, 4.169, -11.216], [0.0, 1.655, -11.271], [2.554, 2.741, -9.6], [5.11, 6.242, -9.563], [-0.003, 2.664, -9.551], [2.556, 6.276, -9.54], [0.0, 9.888, -9.511], [2.556, 9.888, -9.479], [1.276, 1.951, -9.476], [3.83, 1.947, -9.477], [3.823, 5.507, -9.433], [1.288, 5.509, -9.432], [3.848, 9.178, -9.39], [1.263, 9.179, -9.389], [1.286, 0.916, -8.331], [3.823, 0.912, -8.332], [5.111, 0.026, -8.348], [3.829, 4.498, -8.304], [3.834, 8.099, -8.319], [1.274, 8.099, -8.318], [0.0, 3.622, -8.332], [1.28, 4.5, -8.304], [2.553, 0.042, -8.33], [2.553, 3.61, -8.313], [5.109, 7.218, -8.323], [2.554, 7.239, -8.311], [5.108, 2.714, -7.021], [2.557, 2.712, -7.016], [2.557, 9.946, -7.018], [-0.002, 6.323, -7.016], [-0.003, 9.951, -7.011], [1.276, 1.816, -7.025], [2.554, 6.324, -7.015], [3.833, 1.81, -7.025], [3.835, 9.046, -7.007], [1.274, 9.052, -7.01], [3.832, 5.423, -7.005], [1.275, 5.426, -7.006], [2.554, 3.614, -5.744], [1.278, 0.91, -5.75], [0.003, 3.616, -5.747], [3.83, 8.128, -5.747], [0.004, 0.003, -5.743], [2.554, 0.004, -5.748], [3.835, 0.902, -5.751], [3.833, 4.516, -5.742], [5.11, 7.232, -5.744], [1.28, 4.522, -5.741], [1.276, 8.134, -5.749], [2.551, 7.23, -5.743], [5.108, 2.711, -4.472], [2.555, 2.71, -4.469], [-0.006, 6.326, -4.47], [0.002, 9.937, -4.466], [2.559, 9.939, -4.47], [3.832, 1.805, -4.472], [1.276, 1.808, -4.47], [2.555, 6.325, -4.47], [1.28, 9.037, -4.467], [3.835, 9.035, -4.468], [3.83, 5.421, -4.466], [1.274, 5.426, -4.463], [3.832, 4.517, -3.194], [3.832, 8.13, -3.194], [3.832, 0.903, -3.194], [1.278, 4.517, -3.194], [1.278, 8.13, -3.194], [1.278, 0.903, -3.194], [0.0, 7.227, -3.194], [0.0, 0.0, -3.194], [0.0, 3.613, -3.194], [2.555, 7.227, -3.194], [2.555, 0.0, -3.194], [2.555, 3.613, -3.194], [0.0, 6.323, -1.916], [0.0, 9.936, -1.916], [0.0, 2.71, -1.916], [2.555, 6.323, -1.916], [2.555, 9.936, -1.916], [2.555, 2.71, -1.916], [1.278, 9.033, -1.916], [1.278, 1.807, -1.916], [1.278, 5.42, -1.916], [3.832, 9.033, -1.916], [3.832, 1.807, -1.916], [3.832, 5.42, -1.916], [1.278, 8.13, -0.639], [1.278, 0.903, -0.639], [1.278, 4.517, -0.639], [3.832, 8.13, -0.639], [3.832, 0.903, -0.639], [3.832, 4.517, -0.639], [2.555, 0.0, -0.639], [2.555, 3.613, -0.639], [2.555, 7.227, -0.639], [5.11, 0.0, -0.639], [5.11, 3.613, -0.639], [5.11, 7.227, -0.639], [2.555, 9.936, 0.639], [2.555, 2.71, 0.639], [2.555, 6.323, 0.639], [0.0, 9.936, 0.639], [0.0, 2.71, 0.639], [0.0, 6.323, 0.639], [3.832, 1.807, 0.639], [3.832, 5.42, 0.639], [3.832, 9.033, 0.639], [1.278, 1.807, 0.639], [1.278, 5.42, 0.639], [1.278, 9.033, 0.639], [3.832, 0.903, 1.916], [3.832, 4.517, 1.916], [3.832, 8.13, 1.916], [1.278, 0.903, 1.916], [1.278, 4.517, 1.916], [1.278, 8.13, 1.916], [0.0, 3.613, 1.916], [0.0, 7.227, 1.916], [0.0, 0.0, 1.916], [2.555, 3.613, 1.916], [2.555, 7.227, 1.916], [2.555, 0.0, 1.916], [0.0, 2.71, 3.194], [0.0, 6.323, 3.194], [0.0, 9.936, 3.194], [2.555, 2.71, 3.194], [2.555, 6.323, 3.194], [2.555, 9.936, 3.194], [1.278, 5.42, 3.194], [1.278, 9.033, 3.194], [1.278, 1.807, 3.194], [3.832, 5.42, 3.194], [3.832, 9.033, 3.194], [3.832, 1.807, 3.194], [3.835, 4.52, 4.471], [0.001, 3.616, 4.464], [2.556, 7.23, 4.468], [1.279, 8.131, 4.467], [2.556, 3.619, 4.463], [5.112, 7.23, 4.467], [1.275, 0.904, 4.473], [1.277, 4.52, 4.47], [-0.003, 0.002, 4.47], [3.834, 8.133, 4.471], [2.555, 0.003, 4.468], [3.831, 0.908, 4.472], [3.832, 5.423, 5.746], [0.005, 2.713, 5.742], [2.556, 6.325, 5.75], [1.283, 1.811, 5.747], [1.279, 5.423, 5.746], [5.111, 6.322, 5.747], [3.837, 9.04, 5.749], [1.284, 9.035, 5.746], [2.561, 2.714, 5.74], [2.559, 9.942, 5.748], [0.009, 9.939, 5.749], [3.838, 1.811, 5.746], [2.554, 3.619, 7.003], [5.11, 3.62, 7.004], [2.548, 7.244, 7.01], [5.106, 7.24, 7.008], [2.553, 0.01, 7.022], [0.001, 0.007, 7.023], [1.278, 4.516, 7.019], [3.828, 8.142, 7.02], [3.832, 4.519, 7.02], [1.27, 8.142, 7.015], [1.276, 0.91, 7.022], [3.833, 0.906, 7.015], [3.832, 5.435, 8.314], [1.278, 5.412, 8.325], [1.279, 1.814, 8.335], [3.835, 1.805, 8.312], [3.83, 9.076, 8.332], [5.111, 2.692, 8.301], [2.552, 6.293, 8.319], [0.004, 6.292, 8.319], [2.559, 2.692, 8.302], [1.277, 9.057, 8.351], [2.561, 9.949, 8.326], [5.101, 9.946, 8.327], [0.014, 7.371, 9.392], [2.539, 7.371, 9.392], [2.559, 3.7, 9.43], [-0.016, 3.7, 9.431], [0.007, 0.14, 9.473], [2.563, 0.136, 9.478], [3.831, 8.08, 9.48], [1.276, 8.079, 9.514], [3.826, 4.468, 9.539], [1.286, 0.852, 9.551], [1.271, 4.432, 9.561], [3.839, 0.93, 9.596], [1.281, 10.676, 11.27], [3.837, 2.348, 11.219], [3.834, 7.752, 11.377], [3.833, 5.06, 11.441], [1.279, 5.149, 11.439], [2.561, 9.261, 12.511], [-0.002, 9.261, 12.51], [0.057, 3.602, 12.605], [2.502, 3.602, 12.605], [2.502, 6.566, 12.66], [2.564, 1.069, 12.651], [0.055, 6.567, 12.659], [5.106, 1.068, 12.651], [3.834, 5.083, 13.966], [1.279, 7.926, 14.068], [3.834, 10.552, 14.061], [1.279, 2.382, 14.153], [2.567, 1.041, 15.43], [2.56, 9.222, 15.399], [-0.002, 9.222, 15.399], [-0.004, 6.485, 15.325], [2.562, 6.485, 15.325], [2.561, 3.792, 15.381], [-0.002, 3.792, 15.381], [-0.008, 1.041, 15.43], [3.834, 2.445, 16.773], [1.279, 10.543, 16.823], [3.834, 7.82, 16.736], [1.28, 5.161, 16.757], [0.002, 1.091, 18.141], [0.002, 9.155, 18.141], [2.557, 9.155, 18.141], [2.557, 6.5, 18.141], [0.002, 6.5, 18.141], [0.002, 3.8, 18.141], [2.557, 3.8, 18.141], [2.557, 1.091, 18.141], [1.28, 2.444, 19.509], [3.834, 10.543, 19.459], [1.279, 7.819, 19.546], [3.835, 5.161, 19.525], [2.547, 1.039, 20.852], [2.553, 9.221, 20.883], [0.005, 9.221, 20.883], [0.008, 6.483, 20.957], [2.551, 6.483, 20.957], [2.553, 3.79, 20.9], [0.006, 3.79, 20.9], [0.012, 1.039, 20.852]]}}, {"contact_face": "(100)", "contact_strains_percent": [0.6, -5.1], "area_angstrom2": 55.4, "formula": "B96N96Ni27Si40", "electron_barrier_eV": 2.74, "hole_barrier_eV": 3.04, "interface_energy_J_per_m2": 3.7, "rough_electron_barriers_at_the_semiconductors_upper_and_lower_faces_from_the_field_in_its_middle_eV": [2.87, 2.6], "k_mesh": [4, 4, 1], "largest_force_eV_per_angstrom": 0.207, "relaxation_settled": true, "thickest_mixed_layer_angstrom": 0.0, "contact_atoms": 67, "contact_atoms_over_3.6_angstrom_from_the_semiconductors": 46, "structure_from_the_learned_potential": {"lattice_angstrom": [[0.0, 7.227, 0.0], [-7.665, 0.0, 0.0], [3.189, 3.544, 36.496]], "species": ["Ni", "Ni", "Ni", "Ni", "Si", "Si", "Si", "Si", "Si", "Si", "Si", "Si", "Ni", "Ni", "Ni", "Ni", "Ni", "N", "N", "N", "N", "N", "N", "B", "B", "B", "B", "B", "B", "N", "B", "N", "B", "N", "N", "B", "B", "N", "B", "N", "B", "N", "N", "N", "N", "N", "B", "B", "B", "B", "N", "B", "B", "B", "B", "B", "B", "N", "N", "B", "N", "N", "N", "N", "B", "N", "B", "N", "N", "N", "B", "B", "B", "B", "B", "N", "N", "N", "N", "N", "N", "N", "N", "B", "B", "B", "B", "B", "B", "N", "N", "N", "N", "N", "N", "B", "B", "B", "B", "B", "B", "N", "N", "N", "N", "N", "N", "B", "B", "B", "B", "B", "B", "N", "N", "N", "N", "N", "N", "B", "B", "B", "B", "B", "B", "N", "N", "N", "N", "N", "N", "B", "B", "B", "B", "B", "B", "N", "N", "N", "N", "N", "N", "B", "B", "B", "B", "B", "B", "N", "N", "B", "B", "B", "B", "B", "B", "N", "N", "N", "N", "N", "N", "B", "N", "N", "B", "N", "N", "B", "B", "B", "B", "N", "B", "B", "B", "B", "B", "B", "N", "N", "N", "N", "N", "B", "B", "N", "N", "N", "N", "B", "B", "B", "B", "N", "N", "B", "B", "B", "B", "B", "B", "N", "N", "N", "N", "N", "N", "Ni", "Ni", "Ni", "Ni", "Ni", "Ni", "Si", "Si", "Si", "Si", "Si", "Si", "Si", "Si", "Ni", "Ni", "Ni", "Ni", "Si", "Si", "Si", "Si", "Si", "Si", "Si", "Si", "Ni", "Ni", "Ni", "Ni", "Si", "Si", "Si", "Si", "Si", "Si", "Si", "Si", "Ni", "Ni", "Ni", "Ni", "Si", "Si", "Si", "Si", "Si", "Si", "Si", "Si"], "cartesian_positions_angstrom": [[-1.275, 0.488, -14.263], [-1.276, 4.101, -14.168], [-5.107, 0.456, -14.174], [-5.106, 4.058, -14.114], [-3.162, 0.475, -12.862], [-7.05, 0.476, -12.861], [-1.276, 2.265, -12.759], [-1.276, 5.919, -12.751], [-7.032, 4.086, -12.693], [-3.18, 4.086, -12.69], [-5.108, 5.849, -12.658], [-5.11, 2.257, -12.625], [-3.128, 2.186, -11.472], [-7.073, 5.971, -11.473], [-3.14, 5.97, -11.472], [-7.09, 2.186, -11.473], [-5.109, 0.449, -11.088], [-7.664, 2.609, -9.579], [-7.668, 6.233, -9.576], [-2.561, 2.615, -9.572], [-2.549, 6.234, -9.573], [-5.111, 6.304, -9.542], [-5.112, 2.679, -9.48], [-3.872, 1.895, -9.45], [-6.353, 1.894, -9.447], [-6.382, 5.546, -9.394], [-3.838, 5.549, -9.391], [-1.281, 1.944, -9.371], [-1.276, 5.553, -9.359], [-1.278, 4.469, -8.347], [-7.653, 3.593, -8.338], [-1.28, 0.867, -8.332], [-2.572, 3.603, -8.334], [-6.39, 4.482, -8.328], [-3.84, 4.486, -8.324], [-2.565, -0.001, -8.312], [-7.658, -0.002, -8.312], [-3.836, 0.861, -8.298], [-5.113, 3.598, -8.299], [-6.388, 0.858, -8.298], [-5.112, -0.01, -8.265], [-7.664, 2.694, -7.035], [-2.556, 6.311, -7.03], [-7.668, 6.306, -7.031], [-2.56, 2.696, -7.036], [-5.115, 6.301, -7.005], [-3.837, 1.789, -6.991], [-1.28, 1.804, -6.988], [-6.385, 1.789, -6.994], [-3.834, 5.404, -6.991], [-5.112, 2.691, -7.008], [-1.281, 5.41, -6.99], [-6.39, 5.398, -6.994], [-7.665, 3.605, -5.74], [-7.673, -0.006, -5.735], [-2.56, 3.606, -5.741], [-2.555, -0.002, -5.732], [-3.835, 0.891, -5.738], [-1.28, 0.903, -5.744], [-5.112, -0.008, -5.727], [-1.281, 4.508, -5.751], [-3.833, 4.508, -5.743], [-6.395, 0.889, -5.741], [-6.392, 4.507, -5.745], [-5.111, 3.602, -5.738], [-2.559, 2.707, -4.471], [-3.837, 1.808, -4.462], [-2.558, 6.319, -4.468], [-7.67, 6.318, -4.468], [-0.004, 2.707, -4.469], [-1.28, 1.812, -4.459], [-6.391, 5.418, -4.463], [-1.281, 5.42, -4.462], [-3.835, 5.42, -4.461], [-6.391, 1.806, -4.463], [-5.115, 6.32, -4.464], [-5.115, 2.71, -4.467], [-1.278, 4.517, -3.194], [-1.278, 0.903, -3.194], [-6.387, 4.517, -3.194], [-6.387, 0.903, -3.194], [-3.832, 4.517, -3.194], [-3.832, 0.903, -3.194], [0.0, 0.0, -3.194], [0.0, 3.613, -3.194], [-5.11, 0.0, -3.194], [-5.11, 3.613, -3.194], [-2.555, 0.0, -3.194], [-2.555, 3.613, -3.194], [0.0, 6.323, -1.916], [0.0, 2.71, -1.916], [-5.11, 6.323, -1.916], [-5.11, 2.71, -1.916], [-2.555, 6.323, -1.916], [-2.555, 2.71, -1.916], [-6.387, 1.807, -1.916], [-6.387, 5.42, -1.916], [-3.832, 1.807, -1.916], [-3.832, 5.42, -1.916], [-1.278, 1.807, -1.916], [-1.278, 5.42, -1.916], [-6.387, 0.903, -0.639], [-6.387, 4.517, -0.639], [-3.832, 0.903, -0.639], [-3.832, 4.517, -0.639], [-1.278, 0.903, -0.639], [-1.278, 4.517, -0.639], [-5.11, 3.613, -0.639], [-5.11, 7.227, -0.639], [-2.555, 3.613, -0.639], [-2.555, 7.227, -0.639], [0.0, 3.613, -0.639], [0.0, 7.227, -0.639], [-5.11, 2.71, 0.639], [-5.11, 6.323, 0.639], [-2.555, 2.71, 0.639], [-2.555, 6.323, 0.639], [-7.665, 2.71, 0.639], [-7.665, 6.323, 0.639], [-3.832, 5.42, 0.639], [-3.832, 1.807, 0.639], [-1.278, 5.42, 0.639], [-1.278, 1.807, 0.639], [-6.387, 5.42, 0.639], [-6.387, 1.807, 0.639], [-3.832, 4.517, 1.916], [-3.832, 0.903, 1.916], [-1.278, 4.517, 1.916], [-1.278, 0.903, 1.916], [-6.387, 4.517, 1.916], [-6.387, 0.903, 1.916], [-2.555, 0.0, 1.916], [-2.555, 3.613, 1.916], [0.0, 0.0, 1.916], [0.0, 3.613, 1.916], [-5.11, 0.0, 1.916], [-5.11, 3.613, 1.916], [-2.555, 6.323, 3.194], [-2.555, 2.71, 3.194], [0.0, 6.323, 3.194], [0.0, 2.71, 3.194], [-5.11, 6.323, 3.194], [-5.11, 2.71, 3.194], [-1.278, 1.807, 3.194], [-1.278, 5.42, 3.194], [-6.387, 1.807, 3.194], [-6.387, 5.42, 3.194], [-3.832, 1.807, 3.194], [-3.832, 5.42, 3.194], [-3.834, 0.901, 4.466], [-3.836, 4.514, 4.462], [-0.002, 0.003, 4.462], [-2.553, 0.002, 4.462], [-5.112, 3.617, 4.458], [-2.555, 3.619, 4.46], [0.001, 3.619, 4.458], [-5.113, 0.002, 4.463], [-1.277, 0.903, 4.471], [-1.276, 4.514, 4.471], [-6.389, 4.514, 4.468], [-6.393, 0.9, 4.468], [-5.12, 2.708, 5.736], [-2.551, 6.316, 5.738], [-3.83, 5.415, 5.725], [-2.559, 2.71, 5.739], [-5.109, 6.318, 5.739], [-3.837, 1.806, 5.728], [0.004, 6.323, 5.746], [-7.665, 2.716, 5.746], [-1.272, 5.421, 5.737], [-1.279, 1.814, 5.735], [-6.392, 1.805, 5.735], [-6.383, 5.421, 5.733], [-3.834, 4.508, 6.998], [-2.554, 3.613, 6.991], [0.001, 3.618, 6.991], [-2.556, -0.005, 6.989], [-5.11, 3.608, 6.991], [-7.666, 0.001, 6.986], [-5.112, -0.008, 6.991], [-3.837, 0.89, 6.994], [-1.28, 0.901, 7.028], [-1.276, 4.514, 7.032], [-6.388, 4.514, 7.028], [-6.388, 0.898, 7.029], [-3.831, 5.426, 8.258], [-3.835, 1.812, 8.251], [-2.56, 6.307, 8.296], [-5.105, 2.692, 8.296], [-2.566, 2.693, 8.293], [-5.1, 6.308, 8.297], [-1.3, 1.81, 8.326], [-6.369, 5.43, 8.322], [-6.372, 1.81, 8.326], [-1.294, 5.425, 8.325], [-0.003, 6.296, 8.34], [-0.005, 2.674, 8.334], [-0.001, 0.15, 9.365], [-0.002, 3.762, 9.354], [-2.591, 0.1, 9.452], [-5.084, 3.713, 9.451], [-5.085, 0.104, 9.452], [-2.585, 3.71, 9.452], [-3.833, 4.544, 9.495], [-3.837, 0.938, 9.494], [-1.282, 0.814, 9.566], [-6.39, 4.436, 9.563], [-1.28, 4.432, 9.564], [-6.391, 0.823, 9.571], [-3.833, 5.875, 11.062], [-3.833, 2.26, 11.067], [-5.788, 4.032, 11.479], [-1.896, 0.422, 11.487], [-5.786, 0.418, 11.484], [-1.895, 4.037, 11.484], [-3.842, 0.388, 12.674], [-3.842, 4.004, 12.668], [-0.007, 0.428, 12.741], [-0.007, 4.042, 12.736], [-5.781, 5.843, 12.784], [-5.782, 2.234, 12.783], [-1.895, 5.847, 12.787], [-1.894, 2.236, 12.786], [-3.837, 5.806, 14.158], [-3.837, 2.201, 14.156], [-0.003, 2.243, 14.208], [-0.002, 5.85, 14.209], [-5.741, 5.827, 15.456], [-1.93, 5.828, 15.453], [-5.741, 2.22, 15.454], [-1.93, 2.22, 15.452], [-3.837, 0.399, 15.544], [-0.003, 0.426, 15.549], [-3.837, 4.011, 15.556], [-0.003, 4.038, 15.559], [-1.924, 4.021, 16.886], [-5.746, 4.02, 16.893], [-1.924, 0.409, 16.868], [-5.746, 0.41, 16.876], [-3.832, 4.02, 18.216], [-0.004, 4.019, 18.21], [-3.831, 0.408, 18.194], [-0.005, 0.408, 18.188], [-1.92, 5.836, 18.29], [-5.75, 5.836, 18.296], [-1.92, 2.208, 18.292], [-5.75, 2.208, 18.301], [-0.01, 2.196, 19.615], [-3.824, 2.198, 19.62], [-0.008, 5.838, 19.611], [-3.827, 5.839, 19.615], [-1.917, 2.186, 20.964], [-5.75, 2.2, 20.936], [-1.917, 5.823, 20.954], [-5.75, 5.854, 20.934], [-0.019, 4.019, 21.011], [-3.819, 4.02, 21.013], [-0.014, 0.403, 21.074], [-3.824, 0.403, 21.075]]}, "structure_relaxed_in_r2scan": {"lattice_angstrom": [[0.0, 7.227, 0.0], [-7.665, 0.0, 0.0], [3.202, 3.43, 36.691]], "species": ["Ni", "Ni", "Ni", "Ni", "Si", "Si", "Si", "Si", "Si", "Si", "Si", "Si", "Ni", "Ni", "Ni", "Ni", "Ni", "N", "N", "N", "N", "N", "N", "B", "B", "B", "B", "B", "B", "N", "B", "N", "B", "N", "N", "B", "B", "N", "B", "N", "B", "N", "N", "N", "N", "N", "B", "B", "B", "B", "N", "B", "B", "B", "B", "B", "B", "N", "N", "B", "N", "N", "N", "N", "B", "N", "B", "N", "N", "N", "B", "B", "B", "B", "B", "N", "N", "N", "N", "N", "N", "N", "N", "B", "B", "B", "B", "B", "B", "N", "N", "N", "N", "N", "N", "B", "B", "B", "B", "B", "B", "N", "N", "N", "N", "N", "N", "B", "B", "B", "B", "B", "B", "N", "N", "N", "N", "N", "N", "B", "B", "B", "B", "B", "B", "N", "N", "N", "N", "N", "N", "B", "B", "B", "B", "B", "B", "N", "N", "N", "N", "N", "N", "B", "B", "B", "B", "B", "B", "N", "N", "B", "B", "B", "B", "B", "B", "N", "N", "N", "N", "N", "N", "B", "N", "N", "B", "N", "N", "B", "B", "B", "B", "N", "B", "B", "B", "B", "B", "B", "N", "N", "N", "N", "N", "B", "B", "N", "N", "N", "N", "B", "B", "B", "B", "N", "N", "B", "B", "B", "B", "B", "B", "N", "N", "N", "N", "N", "N", "Ni", "Ni", "Ni", "Ni", "Ni", "Ni", "Si", "Si", "Si", "Si", "Si", "Si", "Si", "Si", "Ni", "Ni", "Ni", "Ni", "Si", "Si", "Si", "Si", "Si", "Si", "Si", "Si", "Ni", "Ni", "Ni", "Ni", "Si", "Si", "Si", "Si", "Si", "Si", "Si", "Si", "Ni", "Ni", "Ni", "Ni", "Si", "Si", "Si", "Si", "Si", "Si", "Si", "Si"], "cartesian_positions_angstrom": [[-1.284, 0.662, -14.369], [-1.283, 4.266, -14.28], [-5.112, 0.648, -14.304], [-5.112, 4.248, -14.216], [-3.184, 0.666, -12.917], [-7.044, 0.666, -12.921], [-1.281, 2.452, -12.847], [-1.281, 6.096, -12.861], [-7.035, 4.276, -12.763], [-3.193, 4.277, -12.76], [-5.112, 6.068, -12.719], [-5.112, 2.414, -12.707], [-3.12, 2.379, -11.526], [-7.114, 6.161, -11.544], [-3.111, 6.16, -11.54], [-7.104, 2.378, -11.529], [-5.109, 0.651, -11.092], [-7.656, 2.645, -9.574], [-7.661, 6.261, -9.565], [-2.561, 2.645, -9.574], [-2.556, 6.262, -9.564], [-5.108, 6.326, -9.515], [-5.108, 2.714, -9.469], [-3.884, 1.902, -9.488], [-6.333, 1.903, -9.488], [-6.373, 5.569, -9.398], [-3.843, 5.568, -9.399], [-1.276, 1.968, -9.39], [-1.276, 5.581, -9.366], [-1.277, 4.498, -8.342], [-7.649, 3.62, -8.36], [-1.276, 0.888, -8.34], [-2.569, 3.619, -8.36], [-6.386, 4.51, -8.321], [-3.831, 4.51, -8.321], [-2.567, 0.025, -8.333], [-7.649, 0.024, -8.333], [-3.834, 0.887, -8.304], [-5.108, 3.62, -8.316], [-6.384, 0.888, -8.303], [-5.109, 0.013, -8.285], [-7.664, 2.715, -7.032], [-2.554, 6.326, -7.025], [-7.667, 6.321, -7.028], [-2.552, 2.713, -7.033], [-5.11, 6.316, -7.005], [-3.832, 1.81, -7.019], [-1.275, 1.818, -7.017], [-6.385, 1.811, -7.018], [-3.829, 5.421, -7.007], [-5.109, 2.711, -7.001], [-1.28, 5.428, -7.01], [-6.389, 5.421, -7.007], [-7.662, 3.611, -5.75], [-7.66, 0.0, -5.751], [-2.551, 3.61, -5.752], [-2.551, 0.003, -5.747], [-3.826, 0.901, -5.745], [-1.272, 0.906, -5.753], [-5.104, -0.004, -5.741], [-1.274, 4.517, -5.752], [-3.825, 4.511, -5.746], [-6.384, 0.899, -5.746], [-6.387, 4.51, -5.746], [-5.106, 3.606, -5.745], [-2.55, 2.706, -4.472], [-3.829, 1.804, -4.469], [-2.55, 6.32, -4.472], [-7.659, 6.322, -4.473], [0.007, 2.705, -4.471], [-1.272, 1.807, -4.469], [-6.383, 5.416, -4.469], [-1.272, 5.421, -4.468], [-3.828, 5.417, -4.469], [-6.38, 1.802, -4.47], [-5.106, 6.322, -4.466], [-5.105, 2.71, -4.465], [-1.278, 4.517, -3.194], [-1.278, 0.903, -3.194], [-6.387, 4.517, -3.194], [-6.387, 0.903, -3.194], [-3.832, 4.517, -3.194], [-3.832, 0.903, -3.194], [0.0, 0.0, -3.194], [0.0, 3.613, -3.194], [-5.11, 0.0, -3.194], [-5.11, 3.613, -3.194], [-2.555, 0.0, -3.194], [-2.555, 3.613, -3.194], [0.0, 6.323, -1.916], [0.0, 2.71, -1.916], [-5.11, 6.323, -1.916], [-5.11, 2.71, -1.916], [-2.555, 6.323, -1.916], [-2.555, 2.71, -1.916], [-6.387, 1.807, -1.916], [-6.387, 5.42, -1.916], [-3.832, 1.807, -1.916], [-3.832, 5.42, -1.916], [-1.278, 1.807, -1.916], [-1.278, 5.42, -1.916], [-6.387, 0.903, -0.639], [-6.387, 4.517, -0.639], [-3.832, 0.903, -0.639], [-3.832, 4.517, -0.639], [-1.278, 0.903, -0.639], [-1.278, 4.517, -0.639], [-5.11, 3.613, -0.639], [-5.11, 7.227, -0.639], [-2.555, 3.613, -0.639], [-2.555, 7.227, -0.639], [0.0, 3.613, -0.639], [0.0, 7.227, -0.639], [-5.11, 2.71, 0.639], [-5.11, 6.323, 0.639], [-2.555, 2.71, 0.639], [-2.555, 6.323, 0.639], [-7.665, 2.71, 0.639], [-7.665, 6.323, 0.639], [-3.832, 5.42, 0.639], [-3.832, 1.807, 0.639], [-1.278, 5.42, 0.639], [-1.278, 1.807, 0.639], [-6.387, 5.42, 0.639], [-6.387, 1.807, 0.639], [-3.832, 4.517, 1.916], [-3.832, 0.903, 1.916], [-1.278, 4.517, 1.916], [-1.278, 0.903, 1.916], [-6.387, 4.517, 1.916], [-6.387, 0.903, 1.916], [-2.555, 0.0, 1.916], [-2.555, 3.613, 1.916], [0.0, 0.0, 1.916], [0.0, 3.613, 1.916], [-5.11, 0.0, 1.916], [-5.11, 3.613, 1.916], [-2.555, 6.323, 3.194], [-2.555, 2.71, 3.194], [0.0, 6.323, 3.194], [0.0, 2.71, 3.194], [-5.11, 6.323, 3.194], [-5.11, 2.71, 3.194], [-1.278, 1.807, 3.194], [-1.278, 5.42, 3.194], [-6.387, 1.807, 3.194], [-6.387, 5.42, 3.194], [-3.832, 1.807, 3.194], [-3.832, 5.42, 3.194], [-3.829, 0.902, 4.463], [-3.829, 4.514, 4.462], [-0.0, 0.001, 4.471], [-2.552, -0.003, 4.471], [-5.108, 3.612, 4.47], [-2.553, 3.609, 4.472], [0.001, 3.615, 4.471], [-5.108, -0.0, 4.47], [-1.276, 0.903, 4.471], [-1.277, 4.515, 4.47], [-6.386, 4.516, 4.471], [-6.388, 0.9, 4.469], [-5.112, 2.709, 5.743], [-2.551, 6.322, 5.745], [-3.831, 5.417, 5.737], [-2.554, 2.707, 5.747], [-5.11, 6.323, 5.743], [-3.834, 1.803, 5.74], [0.001, 6.325, 5.752], [-7.664, 2.711, 5.751], [-1.276, 5.42, 5.752], [-1.278, 1.807, 5.753], [-6.386, 1.807, 5.751], [-6.385, 5.422, 5.752], [-3.835, 4.515, 6.994], [-2.554, 3.618, 7.018], [0.0, 3.621, 7.015], [-2.551, 0.004, 7.018], [-5.115, 3.617, 7.016], [-7.664, 0.008, 7.016], [-5.113, 0.004, 7.017], [-3.832, 0.901, 6.997], [-1.274, 0.906, 7.03], [-1.276, 4.518, 7.029], [-6.39, 4.52, 7.028], [-6.389, 0.907, 7.028], [-3.831, 5.431, 8.278], [-3.834, 1.818, 8.281], [-2.56, 6.317, 8.302], [-5.105, 2.702, 8.302], [-2.563, 2.702, 8.303], [-5.102, 6.315, 8.301], [-1.298, 1.817, 8.351], [-6.368, 5.432, 8.35], [-6.37, 1.817, 8.351], [-1.296, 5.431, 8.35], [-0.0, 6.299, 8.339], [-0.001, 2.686, 8.34], [0.001, 0.154, 9.373], [0.001, 3.767, 9.373], [-2.596, 0.091, 9.482], [-5.069, 3.706, 9.478], [-5.068, 0.09, 9.481], [-2.594, 3.707, 9.478], [-3.832, 4.558, 9.491], [-3.832, 0.946, 9.496], [-1.281, 0.829, 9.568], [-6.383, 4.444, 9.564], [-1.28, 4.443, 9.566], [-6.383, 0.829, 9.568], [-3.83, 5.917, 11.102], [-3.833, 2.291, 11.13], [-5.792, 4.097, 11.491], [-1.868, 0.475, 11.497], [-5.794, 0.474, 11.496], [-1.87, 4.095, 11.494], [-3.832, 0.429, 12.686], [-3.832, 4.064, 12.68], [0.002, 0.469, 12.78], [0.003, 4.086, 12.772], [-5.776, 5.903, 12.804], [-5.782, 2.295, 12.792], [-1.887, 5.903, 12.805], [-1.879, 2.294, 12.796], [-3.832, 5.864, 14.212], [-3.833, 2.259, 14.19], [0.004, 2.282, 14.258], [0.002, 5.886, 14.265], [-5.731, 5.878, 15.511], [-1.931, 5.879, 15.51], [-5.729, 2.273, 15.5], [-1.933, 2.275, 15.495], [-3.833, 0.458, 15.578], [0.004, 0.471, 15.593], [-3.832, 4.062, 15.592], [0.005, 4.079, 15.608], [-1.922, 4.071, 16.946], [-5.737, 4.07, 16.953], [-1.923, 0.468, 16.919], [-5.738, 0.465, 16.93], [-3.827, 4.076, 18.294], [-0.0, 4.076, 18.28], [-3.827, 0.469, 18.261], [-0.002, 0.47, 18.248], [-1.917, 5.893, 18.342], [-5.741, 5.892, 18.355], [-1.917, 2.262, 18.356], [-5.743, 2.259, 18.366], [-0.006, 2.254, 19.685], [-3.821, 2.252, 19.696], [-0.007, 5.907, 19.669], [-3.819, 5.905, 19.682], [-1.912, 2.249, 21.06], [-5.748, 2.259, 21.036], [-1.911, 5.902, 21.044], [-5.748, 5.911, 21.018], [-0.012, 4.085, 21.076], [-3.814, 4.085, 21.081], [-0.012, 0.463, 21.157], [-3.812, 0.464, 21.161]]}}, {"contact_face": "(110)", "contact_strains_percent": [-5.1, -5.1], "area_angstrom2": 36.9, "formula": "B64N64Ni16Si28", "electron_barrier_eV": 2.4, "hole_barrier_eV": 3.38, "interface_energy_J_per_m2": 3.09, "k_mesh": [4, 4, 1], "largest_force_eV_per_angstrom": 0.159, "relaxation_settled": true, "thickest_mixed_layer_angstrom": 0.0, "contact_atoms": 44, "contact_atoms_over_3.6_angstrom_from_the_semiconductors": 30, "structure_from_the_learned_potential": {"lattice_angstrom": [[5.11, 3.613, 0.0], [-5.11, 3.613, 0.0], [-1.281, 1.794, 35.431]], "species": ["Ni", "Ni", "Si", "Si", "Si", "Si", "Ni", "Ni", "Ni", "Si", "Si", "Si", "Si", "B", "B", "N", "N", "N", "N", "B", "B", "N", "N", "N", "N", "B", "B", "B", "B", "N", "N", "N", "B", "B", "N", "B", "B", "N", "N", "B", "B", "B", "B", "N", "N", "B", "N", "B", "B", "N", "N", "N", "B", "N", "N", "N", "N", "B", "B", "B", "B", "N", "N", "N", "N", "B", "B", "B", "B", "N", "N", "N", "N", "B", "B", "B", "B", "N", "N", "N", "N", "B", "B", "B", "B", "N", "N", "N", "N", "B", "B", "B", "B", "N", "N", "N", "N", "B", "B", "B", "B", "B", "N", "N", "B", "N", "N", "B", "B", "N", "B", "B", "B", "B", "N", "N", "N", "B", "B", "N", "N", "B", "B", "N", "N", "B", "B", "B", "N", "B", "N", "N", "N", "B", "B", "N", "N", "N", "N", "B", "B", "Si", "Si", "Si", "Si", "Ni", "Ni", "Ni", "Si", "Si", "Si", "Si", "Ni", "Ni", "Si", "Si", "Si", "Si", "Ni", "Ni", "Si", "Si", "Si", "Si", "Ni", "Ni", "Si", "Si", "Si", "Si", "Ni", "Ni"], "cartesian_positions_angstrom": [[3.836, 3.151, -13.839], [-1.274, 3.208, -13.845], [0.118, 4.99, -13.812], [-2.67, 4.99, -13.809], [0.035, 1.374, -13.66], [2.525, 4.987, -13.66], [-1.274, 4.974, -11.889], [1.317, 1.351, -11.77], [1.24, 4.964, -11.773], [-0.022, 3.138, -11.345], [-2.532, 3.138, -11.342], [2.628, 3.294, -11.286], [-0.074, 6.908, -11.284], [1.285, 1.806, -9.564], [1.272, 5.413, -9.569], [-0.016, 2.643, -9.523], [-2.544, 2.644, -9.523], [2.56, 2.674, -9.514], [-0.003, 6.287, -9.507], [-1.278, 5.471, -9.465], [-1.28, 1.91, -9.308], [-1.284, 4.479, -8.308], [1.275, 4.482, -8.321], [-3.836, 4.485, -8.319], [3.827, 4.473, -8.284], [0.004, 3.613, -8.274], [2.538, 3.594, -8.279], [-2.568, 3.613, -8.277], [-5.099, 3.598, -8.271], [-2.559, 2.698, -7.013], [2.552, 2.696, -7.012], [0.001, 2.691, -7.014], [1.279, 1.792, -7.005], [1.273, 5.402, -7.006], [0.003, 6.309, -7.009], [-1.276, 5.42, -6.989], [-1.278, 1.808, -6.966], [-3.83, 4.505, -5.743], [-1.279, 4.505, -5.743], [-2.555, 3.608, -5.723], [-0.001, 3.606, -5.731], [2.548, 3.605, -5.728], [0.002, -0.001, -5.729], [1.274, 4.502, -5.744], [-1.285, 0.89, -5.737], [1.28, 1.808, -4.457], [-2.56, 2.704, -4.465], [1.274, 5.419, -4.459], [-1.273, 5.425, -4.457], [2.555, 2.708, -4.469], [-0.001, 2.707, -4.467], [0.003, 6.328, -4.468], [-1.279, 1.808, -4.453], [1.278, 4.517, -3.194], [-1.278, 4.517, -3.194], [-1.278, 0.903, -3.194], [1.278, 0.903, -3.194], [-2.555, 3.613, -3.194], [0.0, 0.0, -3.194], [0.0, 3.613, -3.194], [2.555, 3.613, -3.194], [-2.555, 2.71, -1.916], [0.0, 6.323, -1.916], [0.0, 2.71, -1.916], [2.555, 2.71, -1.916], [-1.278, 5.42, -1.916], [1.278, 1.807, -1.916], [1.278, 5.42, -1.916], [-1.278, 1.807, -1.916], [-1.278, 4.517, -0.639], [1.278, 0.903, -0.639], [1.278, 4.517, -0.639], [-1.278, 0.903, -0.639], [-5.11, 3.613, -0.639], [2.555, 3.613, -0.639], [-2.555, 3.613, -0.639], [0.0, 3.613, -0.639], [0.0, 6.323, 0.639], [2.555, 2.71, 0.639], [-2.555, 2.71, 0.639], [0.0, 2.71, 0.639], [1.278, 1.807, 0.639], [-1.278, 1.807, 0.639], [-1.278, 5.42, 0.639], [1.278, 5.42, 0.639], [1.278, 0.903, 1.916], [-1.278, 0.903, 1.916], [-1.278, 4.517, 1.916], [1.278, 4.517, 1.916], [2.555, 3.613, 1.916], [0.0, 3.613, 1.916], [-5.11, 3.613, 1.916], [-2.555, 3.613, 1.916], [2.555, 2.71, 3.194], [0.0, 2.71, 3.194], [0.0, 6.323, 3.194], [-2.555, 2.71, 3.194], [-1.278, 1.807, 3.194], [1.278, 5.42, 3.194], [1.278, 1.807, 3.194], [-1.278, 5.42, 3.194], [-2.552, 3.615, 4.454], [-1.278, 4.519, 4.471], [1.275, 4.516, 4.468], [2.553, 3.615, 4.456], [-1.278, 0.9, 4.467], [1.279, 0.904, 4.468], [-0.001, 3.615, 4.456], [0.002, 0.001, 4.458], [-2.556, 2.697, 5.735], [1.277, 5.415, 5.726], [-1.277, 5.425, 5.728], [1.275, 1.804, 5.727], [-1.275, 1.802, 5.724], [2.549, 2.703, 5.744], [0.004, 6.314, 5.746], [0.0, 2.699, 5.741], [-2.559, 3.616, 6.965], [2.549, 3.614, 6.996], [1.272, 4.509, 7.009], [-1.281, 4.508, 7.011], [-0.001, -0.013, 7.009], [0.0, 3.604, 7.003], [1.272, 0.892, 7.008], [-1.277, 0.888, 7.007], [1.26, 5.41, 8.273], [-1.266, 1.792, 8.274], [-1.277, 5.425, 8.275], [-2.558, 2.676, 8.291], [1.268, 1.807, 8.272], [-0.008, 6.296, 8.324], [0.001, 2.68, 8.315], [2.548, 2.679, 8.316], [-2.557, 3.725, 9.315], [2.549, 3.673, 9.467], [-1.28, 0.863, 9.508], [1.274, 4.488, 9.51], [-1.298, 4.464, 9.525], [-3.821, 4.46, 9.525], [-0.002, -0.0, 9.571], [-0.003, 3.62, 9.559], [1.349, 5.113, 11.28], [-1.354, 1.499, 11.278], [1.297, 1.342, 11.343], [-1.304, 4.956, 11.343], [-0.04, 6.781, 11.777], [0.034, 3.168, 11.771], [2.553, 3.179, 11.894], [-3.864, 3.178, 13.666], [-1.247, 3.178, 13.665], [3.949, 3.182, 13.815], [1.157, 3.182, 13.812], [-2.556, 5.015, 13.848], [2.554, 4.956, 13.85], [1.316, 1.378, 15.719], [1.316, 4.968, 15.722], [-1.316, 1.356, 15.722], [-1.315, 4.992, 15.719], [0.037, 6.785, 15.792], [-0.035, 3.172, 15.793], [-1.259, 3.168, 17.718], [3.89, 3.169, 17.717], [-3.848, 3.169, 17.718], [1.222, 3.17, 17.718], [2.556, 4.955, 17.72], [-2.554, 4.994, 17.718], [1.316, 1.372, 19.713], [1.317, 4.964, 19.715], [-1.316, 1.351, 19.716], [-1.314, 4.986, 19.714], [0.036, 6.78, 19.644], [-0.034, 3.167, 19.645]]}, "structure_relaxed_in_r2scan": {"lattice_angstrom": [[5.11, 3.613, 0.0], [-5.11, 3.613, 0.0], [-1.278, 1.801, 35.537]], "species": ["Ni", "Ni", "Si", "Si", "Si", "Si", "Ni", "Ni", "Ni", "Si", "Si", "Si", "Si", "B", "B", "N", "N", "N", "N", "B", "B", "N", "N", "N", "N", "B", "B", "B", "B", "N", "N", "N", "B", "B", "N", "B", "B", "N", "N", "B", "B", "B", "B", "N", "N", "B", "N", "B", "B", "N", "N", "N", "B", "N", "N", "N", "N", "B", "B", "B", "B", "N", "N", "N", "N", "B", "B", "B", "B", "N", "N", "N", "N", "B", "B", "B", "B", "N", "N", "N", "N", "B", "B", "B", "B", "N", "N", "N", "N", "B", "B", "B", "B", "N", "N", "N", "N", "B", "B", "B", "B", "B", "N", "N", "B", "N", "N", "B", "B", "N", "B", "B", "B", "B", "N", "N", "N", "B", "B", "N", "N", "B", "B", "N", "N", "B", "B", "B", "N", "B", "N", "N", "N", "B", "B", "N", "N", "N", "N", "B", "B", "Si", "Si", "Si", "Si", "Ni", "Ni", "Ni", "Si", "Si", "Si", "Si", "Ni", "Ni", "Si", "Si", "Si", "Si", "Ni", "Ni", "Si", "Si", "Si", "Si", "Ni", "Ni", "Si", "Si", "Si", "Si", "Ni", "Ni"], "cartesian_positions_angstrom": [[3.833, 3.188, -13.91], [-1.277, 3.296, -13.927], [0.144, 5.037, -13.839], [-2.697, 5.037, -13.838], [0.01, 1.434, -13.676], [2.547, 5.047, -13.676], [-1.277, 5.076, -11.888], [1.31, 1.417, -11.752], [1.246, 5.03, -11.753], [-0.049, 3.188, -11.371], [-2.505, 3.188, -11.373], [2.627, 3.365, -11.26], [-0.07, 6.978, -11.261], [1.284, 1.836, -9.603], [1.276, 5.448, -9.604], [-0.026, 2.668, -9.536], [-2.527, 2.67, -9.539], [2.55, 2.71, -9.505], [0.009, 6.32, -9.507], [-1.276, 5.499, -9.548], [-1.277, 1.908, -9.348], [-1.28, 4.514, -8.337], [1.269, 4.504, -8.328], [-3.824, 4.503, -8.328], [3.834, 4.498, -8.285], [-0.004, 3.63, -8.312], [2.538, 3.619, -8.289], [-2.552, 3.626, -8.311], [-5.091, 3.616, -8.292], [-2.553, 2.713, -7.019], [2.552, 2.708, -7.017], [-0.004, 2.714, -7.023], [1.276, 1.81, -7.037], [1.276, 5.423, -7.036], [0.004, 6.326, -7.015], [-1.275, 5.43, -7.034], [-1.278, 1.816, -6.994], [-3.833, 4.52, -5.752], [-1.279, 4.519, -5.758], [-2.558, 3.615, -5.746], [0.001, 3.615, -5.749], [2.552, 3.609, -5.746], [0.002, -0.001, -5.744], [1.279, 4.518, -5.753], [-1.279, 0.903, -5.74], [1.275, 1.807, -4.47], [-2.554, 2.71, -4.468], [1.278, 5.42, -4.471], [-1.28, 5.421, -4.472], [2.551, 2.71, -4.468], [-0.002, 2.712, -4.47], [0.0, 6.323, -4.469], [-1.278, 1.807, -4.465], [1.278, 4.517, -3.194], [-1.278, 4.517, -3.194], [-1.278, 0.903, -3.194], [1.278, 0.903, -3.194], [-2.555, 3.613, -3.194], [0.0, 0.0, -3.194], [0.0, 3.613, -3.194], [2.555, 3.613, -3.194], [-2.555, 2.71, -1.916], [0.0, 6.323, -1.916], [0.0, 2.71, -1.916], [2.555, 2.71, -1.916], [-1.278, 5.42, -1.916], [1.278, 1.807, -1.916], [1.278, 5.42, -1.916], [-1.278, 1.807, -1.916], [-1.278, 4.517, -0.639], [1.278, 0.903, -0.639], [1.278, 4.517, -0.639], [-1.278, 0.903, -0.639], [-5.11, 3.613, -0.639], [2.555, 3.613, -0.639], [-2.555, 3.613, -0.639], [0.0, 3.613, -0.639], [0.0, 6.323, 0.639], [2.555, 2.71, 0.639], [-2.555, 2.71, 0.639], [0.0, 2.71, 0.639], [1.278, 1.807, 0.639], [-1.278, 1.807, 0.639], [-1.278, 5.42, 0.639], [1.278, 5.42, 0.639], [1.278, 0.903, 1.916], [-1.278, 0.903, 1.916], [-1.278, 4.517, 1.916], [1.278, 4.517, 1.916], [2.555, 3.613, 1.916], [0.0, 3.613, 1.916], [-5.11, 3.613, 1.916], [-2.555, 3.613, 1.916], [2.555, 2.71, 3.194], [0.0, 2.71, 3.194], [0.0, 6.323, 3.194], [-2.555, 2.71, 3.194], [-1.278, 1.807, 3.194], [1.278, 5.42, 3.194], [1.278, 1.807, 3.194], [-1.278, 5.42, 3.194], [-2.556, 3.615, 4.465], [-1.277, 4.517, 4.468], [1.278, 4.516, 4.469], [2.556, 3.614, 4.472], [-1.275, 0.904, 4.469], [1.276, 0.904, 4.468], [-0.0, 3.614, 4.47], [0.0, 0.0, 4.469], [-2.554, 2.713, 5.742], [1.275, 5.42, 5.743], [-1.274, 5.422, 5.746], [1.275, 1.807, 5.747], [-1.275, 1.804, 5.745], [2.555, 2.711, 5.756], [0.001, 6.329, 5.753], [-0.0, 2.713, 5.753], [-2.553, 3.628, 6.995], [2.554, 3.625, 7.031], [1.274, 4.522, 7.016], [-1.276, 4.525, 7.023], [0.001, 0.005, 7.037], [0.002, 3.618, 7.037], [1.28, 0.911, 7.025], [-1.274, 0.905, 7.018], [1.26, 5.428, 8.293], [-1.258, 1.812, 8.294], [-1.278, 5.441, 8.312], [-2.553, 2.697, 8.287], [1.282, 1.828, 8.314], [-0.007, 6.319, 8.334], [0.008, 2.702, 8.333], [2.557, 2.713, 8.338], [-2.556, 3.724, 9.347], [2.554, 3.695, 9.552], [-1.272, 0.905, 9.511], [1.272, 4.52, 9.51], [-1.306, 4.484, 9.541], [-3.807, 4.483, 9.541], [-0.004, 0.034, 9.609], [0.003, 3.65, 9.606], [1.348, 5.175, 11.264], [-1.348, 1.562, 11.264], [1.326, 1.385, 11.375], [-1.326, 4.998, 11.375], [-0.032, 6.84, 11.755], [0.032, 3.227, 11.754], [2.555, 3.272, 11.887], [-3.842, 3.239, 13.677], [-1.268, 3.239, 13.677], [3.975, 3.23, 13.839], [1.135, 3.23, 13.838], [-2.555, 5.101, 13.921], [2.555, 4.994, 13.909], [1.308, 1.459, 15.78], [1.306, 4.99, 15.775], [-1.306, 1.377, 15.774], [-1.308, 5.072, 15.78], [0.079, 6.835, 15.844], [-0.079, 3.222, 15.844], [-1.29, 3.222, 17.768], [3.926, 3.222, 17.768], [-3.82, 3.222, 17.768], [1.184, 3.222, 17.768], [2.555, 4.976, 17.768], [-2.555, 5.081, 17.765], [1.308, 1.457, 19.752], [1.307, 4.988, 19.762], [-1.306, 1.374, 19.762], [-1.308, 5.07, 19.752], [0.08, 6.833, 19.691], [-0.079, 3.22, 19.691]]}}, {"contact_face": "(311)", "contact_strains_percent": [1.1, -5.1], "area_angstrom2": 46.2, "formula": "B80N80Ni17Si30", "electron_barrier_eV": 2.72, "hole_barrier_eV": 3.06, "interface_energy_J_per_m2": 3.56, "rough_electron_barriers_at_the_semiconductors_upper_and_lower_faces_from_the_field_in_its_middle_eV": [3.08, 2.36], "k_mesh": [4, 4, 1], "largest_force_eV_per_angstrom": 0.274, "relaxation_settled": true, "thickest_mixed_layer_angstrom": 0.0, "contact_atoms": 47, "contact_atoms_over_3.6_angstrom_from_the_semiconductors": 29, "structure_from_the_learned_potential": {"lattice_angstrom": [[-5.11, 3.613, 0.0], [-2.555, -7.227, 0.0], [1.665, 0.003, 34.027]], "species": ["Si", "Si", "Si", "Si", "Ni", "Ni", "Si", "Si", "Si", "Ni", "Si", "Ni", "Si", "B", "N", "N", "N", "N", "B", "N", "B", "B", "B", "N", "B", "N", "N", "B", "B", "N", "N", "B", "B", "B", "N", "N", "N", "N", "N", "B", "B", "B", "B", "N", "B", "B", "B", "N", "N", "B", "N", "N", "B", "B", "B", "N", "B", "N", "N", "B", "N", "N", "B", "N", "N", "N", "N", "N", "B", "B", "B", "B", "B", "N", "N", "N", "N", "N", "B", "B", "B", "B", "B", "N", "N", "N", "N", "N", "B", "B", "B", "B", "B", "N", "N", "N", "N", "N", "B", "B", "B", "B", "B", "N", "N", "N", "N", "N", "B", "B", "B", "B", "B", "N", "N", "N", "N", "N", "B", "B", "B", "B", "B", "N", "N", "N", "N", "B", "B", "B", "B", "N", "B", "N", "B", "N", "N", "N", "B", "B", "B", "N", "B", "B", "B", "N", "B", "B", "N", "N", "N", "N", "B", "B", "B", "N", "B", "N", "N", "B", "N", "B", "N", "B", "B", "B", "N", "B", "N", "N", "N", "B", "N", "Si", "Si", "Ni", "Ni", "Si", "Ni", "Si", "Si", "Ni", "Ni", "Si", "Si", "Si", "Si", "Ni", "Ni", "Si", "Si", "Si", "Si", "Ni", "Ni", "Si", "Si", "Si", "Si", "Ni", "Ni", "Si", "Si", "Si", "Si", "Ni", "Ni"], "cartesian_positions_angstrom": [[-5.823, -2.328, -14.176], [-4.576, 1.321, -14.119], [-3.485, -0.947, -13.332], [-4.775, -4.481, -13.244], [-6.949, -3.932, -12.994], [-5.674, -0.422, -13.006], [-2.597, -3.165, -12.483], [-1.377, 0.532, -12.393], [-6.721, -2.065, -11.713], [-2.483, -1.186, -11.349], [-5.266, 2.154, -11.31], [-3.703, -4.684, -11.266], [-4.51, -0.043, -11.116], [-6.406, -1.767, -9.65], [-5.104, -4.617, -9.585], [-5.07, -0.918, -9.586], [-5.104, 2.66, -9.53], [-2.596, -4.56, -9.535], [-3.822, 1.853, -9.454], [-2.555, -0.97, -9.438], [-1.299, -1.727, -9.393], [-3.809, -1.688, -9.334], [-3.841, -5.314, -9.32], [-6.377, -2.723, -8.364], [-5.12, -3.625, -8.329], [-1.268, -2.77, -8.306], [-3.843, -2.748, -8.316], [-2.563, -3.632, -8.311], [-7.641, -3.606, -8.311], [-3.834, 0.866, -8.293], [-1.269, 0.86, -8.274], [-5.106, -0.014, -8.277], [-2.547, 0.01, -8.259], [-6.386, -1.816, -7.034], [-2.558, -4.531, -7.018], [-5.099, 2.694, -7.03], [-5.108, -4.533, -7.026], [-5.107, -0.923, -7.029], [-2.551, -0.918, -7.005], [-3.825, 1.801, -6.996], [-1.268, -1.812, -6.988], [-3.833, -1.814, -6.979], [-3.83, -5.425, -6.971], [-6.383, -2.712, -5.765], [-2.547, -3.616, -5.736], [-5.11, -3.622, -5.74], [-7.659, -3.617, -5.74], [-1.27, -2.715, -5.746], [-3.832, 0.896, -5.748], [-5.106, -0.009, -5.733], [-3.83, -6.328, -5.738], [-3.832, -2.721, -5.749], [-2.552, -0.002, -5.721], [-6.379, -1.807, -4.468], [-1.27, -1.808, -4.459], [-5.11, -4.527, -4.47], [-3.83, 1.8, -4.465], [-2.551, -4.524, -4.473], [-5.102, -0.908, -4.467], [-3.829, -5.422, -4.46], [-5.105, 2.703, -4.471], [-2.552, -0.914, -4.466], [-3.83, -1.813, -4.463], [-3.832, -2.71, -3.194], [-3.832, 0.903, -3.194], [-1.278, -2.71, -3.194], [-3.832, -6.323, -3.194], [-6.387, -2.71, -3.194], [-2.555, 0.0, -3.194], [-5.11, -3.613, -3.194], [0.0, 0.0, -3.194], [-2.555, -3.613, -3.194], [-5.11, 0.0, -3.194], [-2.555, -0.903, -1.916], [-5.11, -4.517, -1.916], [-5.11, 2.71, -1.916], [-2.555, -4.517, -1.916], [-5.11, -0.903, -1.916], [-3.832, -5.42, -1.916], [-3.832, -1.807, -1.916], [-6.387, -1.807, -1.916], [-1.278, -1.807, -1.916], [-3.832, 1.807, -1.916], [-3.832, -6.323, -0.639], [-3.832, -2.71, -0.639], [-6.387, -2.71, -0.639], [-1.278, -2.71, -0.639], [-3.832, 0.903, -0.639], [-2.555, -3.613, -0.639], [-2.555, 0.0, -0.639], [-5.11, 0.0, -0.639], [-2.555, -7.227, -0.639], [-5.11, -3.613, -0.639], [-2.555, -4.517, 0.639], [-2.555, -0.903, 0.639], [-5.11, -0.903, 0.639], [-5.11, 2.71, 0.639], [-5.11, -4.517, 0.639], [-1.278, -1.807, 0.639], [-3.832, -5.42, 0.639], [-3.832, 1.807, 0.639], [-6.387, -1.807, 0.639], [-3.832, -1.807, 0.639], [-1.278, -2.71, 1.916], [-3.832, -6.323, 1.916], [-3.832, 0.903, 1.916], [-6.387, -2.71, 1.916], [-3.832, -2.71, 1.916], [-2.555, -7.227, 1.916], [-2.555, -3.613, 1.916], [-5.11, -3.613, 1.916], [-5.11, 0.0, 1.916], [-2.555, 0.0, 1.916], [-5.11, 2.71, 3.194], [-2.555, -4.517, 3.194], [-5.11, -4.517, 3.194], [-5.11, -0.903, 3.194], [-2.555, -0.903, 3.194], [-6.387, -1.807, 3.194], [-1.278, -1.807, 3.194], [-3.832, -1.807, 3.194], [-3.832, 1.807, 3.194], [-3.832, -5.42, 3.194], [-6.394, -2.712, 4.466], [-1.276, -2.709, 4.464], [-3.834, -6.325, 4.466], [-3.836, -2.711, 4.467], [-5.114, -3.61, 4.467], [-2.558, -7.228, 4.468], [-5.11, 0.003, 4.463], [-2.553, -3.605, 4.461], [-3.836, 0.904, 4.47], [-2.558, 0.005, 4.47], [-5.112, 2.705, 5.745], [-6.383, -1.814, 5.737], [-2.546, -4.513, 5.739], [-5.105, -4.518, 5.754], [-5.112, -0.896, 5.745], [-3.834, -1.806, 5.735], [-3.823, -5.422, 5.737], [-1.283, -1.807, 5.738], [-2.562, -0.899, 5.755], [-3.832, 1.804, 5.745], [-2.557, -7.241, 7.005], [-2.546, -3.616, 7.001], [-6.385, -2.736, 7.011], [-5.104, -3.619, 7.009], [-5.116, -0.0, 7.005], [-1.28, -2.708, 7.016], [-3.826, -2.718, 7.015], [-3.829, -6.332, 7.023], [-3.837, 0.893, 7.025], [-2.551, 0.003, 7.025], [-6.377, -1.829, 8.275], [-3.812, -1.794, 8.266], [-2.549, -4.553, 8.28], [-3.823, -5.436, 8.285], [-5.102, -0.939, 8.287], [-5.121, 2.689, 8.305], [-1.286, -1.816, 8.321], [-5.108, -4.564, 8.322], [-3.851, 1.784, 8.327], [-2.551, -0.898, 8.339], [-5.117, 0.082, 9.427], [-5.115, -3.556, 9.454], [-2.516, -3.611, 9.51], [-3.814, -2.743, 9.51], [-2.541, -7.207, 9.526], [-6.376, -2.749, 9.538], [-1.27, -2.776, 9.532], [-3.814, -6.316, 9.588], [-2.592, 0.089, 9.585], [-3.884, 0.894, 9.603], [-3.539, -5.14, 11.035], [-4.115, -1.911, 11.075], [-5.075, 2.037, 11.123], [-6.284, -1.534, 11.188], [-2.057, -0.851, 11.628], [-5.137, -3.92, 12.097], [-7.43, -3.307, 12.326], [-6.149, 0.368, 12.451], [-1.845, 1.022, 12.936], [-3.13, -2.496, 12.996], [-4.049, 1.575, 13.157], [-5.354, -1.88, 13.312], [-2.946, -0.563, 14.138], [-4.137, -4.239, 14.16], [-6.369, -3.638, 14.455], [-5.106, 0.016, 14.577], [-2.094, -2.904, 14.97], [-3.357, -6.528, 14.935], [-6.202, -1.659, 15.733], [-4.905, 1.993, 15.718], [-1.906, -0.927, 16.196], [-3.181, -4.581, 16.225], [-5.333, -3.937, 16.542], [-4.057, -0.309, 16.591], [-1.753, 1.025, 17.451], [-3.025, -2.59, 17.401], [-5.176, -1.972, 17.777], [-3.893, 1.666, 17.787], [-0.886, -1.251, 18.256], [-2.171, -4.888, 18.286], [-5.003, 0.011, 19.034], [-6.292, -3.601, 19.034], [-3.276, -6.496, 19.51], [-2.001, -2.898, 19.431]]}, "structure_relaxed_in_r2scan": {"lattice_angstrom": [[-5.11, 3.613, 0.0], [-2.555, -7.227, 0.0], [1.519, 0.042, 34.061]], "species": ["Si", "Si", "Si", "Si", "Ni", "Ni", "Si", "Si", "Si", "Ni", "Si", "Ni", "Si", "B", "N", "N", "N", "N", "B", "N", "B", "B", "B", "N", "B", "N", "N", "B", "B", "N", "N", "B", "B", "B", "N", "N", "N", "N", "N", "B", "B", "B", "B", "N", "B", "B", "B", "N", "N", "B", "N", "N", "B", "B", "B", "N", "B", "N", "N", "B", "N", "N", "B", "N", "N", "N", "N", "N", "B", "B", "B", "B", "B", "N", "N", "N", "N", "N", "B", "B", "B", "B", "B", "N", "N", "N", "N", "N", "B", "B", "B", "B", "B", "N", "N", "N", "N", "N", "B", "B", "B", "B", "B", "N", "N", "N", "N", "N", "B", "B", "B", "B", "B", "N", "N", "N", "N", "N", "B", "B", "B", "B", "B", "N", "N", "N", "N", "B", "B", "B", "B", "N", "B", "N", "B", "N", "N", "N", "B", "B", "B", "N", "B", "B", "B", "N", "B", "B", "N", "N", "N", "N", "B", "B", "B", "N", "B", "N", "N", "B", "N", "B", "N", "B", "B", "B", "N", "B", "N", "N", "N", "B", "N", "Si", "Si", "Ni", "Ni", "Si", "Ni", "Si", "Si", "Ni", "Ni", "Si", "Si", "Si", "Si", "Ni", "Ni", "Si", "Si", "Si", "Si", "Ni", "Ni", "Si", "Si", "Si", "Si", "Ni", "Ni", "Si", "Si", "Si", "Si", "Ni", "Ni"], "cartesian_positions_angstrom": [[-5.828, -2.294, -14.242], [-4.585, 1.357, -14.172], [-3.504, -0.907, -13.392], [-4.784, -4.426, -13.287], [-6.97, -3.884, -13.05], [-5.695, -0.376, -13.056], [-2.64, -3.12, -12.553], [-1.388, 0.587, -12.416], [-6.738, -2.024, -11.755], [-2.537, -1.12, -11.355], [-5.281, 2.216, -11.344], [-3.72, -4.642, -11.322], [-4.568, -0.024, -11.145], [-6.421, -1.745, -9.661], [-5.116, -4.596, -9.571], [-5.07, -0.908, -9.586], [-5.1, 2.677, -9.533], [-2.597, -4.537, -9.53], [-3.818, 1.875, -9.455], [-2.547, -0.96, -9.444], [-1.286, -1.723, -9.438], [-3.802, -1.694, -9.378], [-3.845, -5.307, -9.38], [-6.382, -2.706, -8.361], [-5.131, -3.614, -8.36], [-1.269, -2.746, -8.317], [-3.846, -2.735, -8.323], [-2.561, -3.617, -8.331], [-7.649, -3.585, -8.326], [-3.829, 0.888, -8.29], [-1.274, 0.88, -8.301], [-5.103, 0.002, -8.294], [-2.549, 0.021, -8.28], [-6.388, -1.813, -7.046], [-2.553, -4.519, -7.028], [-5.106, 2.712, -7.028], [-5.112, -4.516, -7.026], [-5.108, -0.913, -7.031], [-2.556, -0.911, -7.008], [-3.83, 1.815, -7.008], [-1.274, -1.806, -7.015], [-3.834, -1.812, -7.001], [-3.83, -5.411, -7.005], [-6.383, -2.714, -5.758], [-2.551, -3.624, -5.75], [-5.11, -3.619, -5.748], [-7.663, -3.611, -5.75], [-1.276, -2.714, -5.753], [-3.833, 0.9, -5.746], [-5.11, -0.004, -5.747], [-3.835, -6.325, -5.747], [-3.829, -2.717, -5.745], [-2.555, -0.004, -5.737], [-6.384, -1.808, -4.472], [-1.275, -1.811, -4.468], [-5.112, -4.523, -4.468], [-3.837, 1.804, -4.466], [-2.554, -4.519, -4.471], [-5.106, -0.903, -4.474], [-3.831, -5.423, -4.467], [-5.112, 2.711, -4.474], [-2.551, -0.905, -4.468], [-3.83, -1.808, -4.464], [-3.832, -2.71, -3.194], [-3.832, 0.903, -3.194], [-1.278, -2.71, -3.194], [-3.832, -6.323, -3.194], [-6.387, -2.71, -3.194], [-2.555, 0.0, -3.194], [-5.11, -3.613, -3.194], [0.0, 0.0, -3.194], [-2.555, -3.613, -3.194], [-5.11, 0.0, -3.194], [-2.555, -0.903, -1.916], [-5.11, -4.517, -1.916], [-5.11, 2.71, -1.916], [-2.555, -4.517, -1.916], [-5.11, -0.903, -1.916], [-3.832, -5.42, -1.916], [-3.832, -1.807, -1.916], [-6.387, -1.807, -1.916], [-1.278, -1.807, -1.916], [-3.832, 1.807, -1.916], [-3.832, -6.323, -0.639], [-3.832, -2.71, -0.639], [-6.387, -2.71, -0.639], [-1.278, -2.71, -0.639], [-3.832, 0.903, -0.639], [-2.555, -3.613, -0.639], [-2.555, 0.0, -0.639], [-5.11, 0.0, -0.639], [-2.555, -7.227, -0.639], [-5.11, -3.613, -0.639], [-2.555, -4.517, 0.639], [-2.555, -0.903, 0.639], [-5.11, -0.903, 0.639], [-5.11, 2.71, 0.639], [-5.11, -4.517, 0.639], [-1.278, -1.807, 0.639], [-3.832, -5.42, 0.639], [-3.832, 1.807, 0.639], [-6.387, -1.807, 0.639], [-3.832, -1.807, 0.639], [-1.278, -2.71, 1.916], [-3.832, -6.323, 1.916], [-3.832, 0.903, 1.916], [-6.387, -2.71, 1.916], [-3.832, -2.71, 1.916], [-2.555, -7.227, 1.916], [-2.555, -3.613, 1.916], [-5.11, -3.613, 1.916], [-5.11, 0.0, 1.916], [-2.555, 0.0, 1.916], [-5.11, 2.71, 3.194], [-2.555, -4.517, 3.194], [-5.11, -4.517, 3.194], [-5.11, -0.903, 3.194], [-2.555, -0.903, 3.194], [-6.387, -1.807, 3.194], [-1.278, -1.807, 3.194], [-3.832, -1.807, 3.194], [-3.832, 1.807, 3.194], [-3.832, -5.42, 3.194], [-6.387, -2.71, 4.465], [-1.278, -2.71, 4.465], [-3.834, -6.321, 4.47], [-3.833, -2.712, 4.465], [-5.111, -3.614, 4.472], [-2.556, -7.224, 4.47], [-5.11, 0.002, 4.469], [-2.554, -3.614, 4.47], [-3.833, 0.906, 4.47], [-2.556, 0.003, 4.474], [-5.112, 2.71, 5.742], [-6.386, -1.811, 5.743], [-2.551, -4.52, 5.742], [-5.105, -4.518, 5.752], [-5.111, -0.904, 5.738], [-3.831, -1.806, 5.741], [-3.83, -5.421, 5.75], [-1.278, -1.805, 5.746], [-2.556, -0.902, 5.749], [-3.833, 1.809, 5.753], [-2.557, -7.231, 7.022], [-2.546, -3.61, 7.013], [-6.389, -2.718, 7.015], [-5.11, -3.608, 7.021], [-5.109, 0.006, 7.01], [-1.277, -2.705, 7.012], [-3.824, -2.709, 7.013], [-3.832, -6.323, 7.026], [-3.833, 0.907, 7.024], [-2.556, 0.007, 7.035], [-6.382, -1.811, 8.288], [-3.81, -1.784, 8.276], [-2.552, -4.526, 8.288], [-3.832, -5.415, 8.293], [-5.102, -0.924, 8.28], [-5.113, 2.715, 8.311], [-1.274, -1.799, 8.326], [-5.114, -4.527, 8.328], [-3.85, 1.799, 8.344], [-2.545, -0.888, 8.336], [-5.11, 0.055, 9.472], [-5.105, -3.555, 9.523], [-2.514, -3.594, 9.542], [-3.814, -2.714, 9.518], [-2.549, -7.201, 9.575], [-6.374, -2.732, 9.541], [-1.254, -2.75, 9.54], [-3.824, -6.301, 9.583], [-2.591, 0.098, 9.605], [-3.877, 0.885, 9.594], [-3.628, -5.098, 10.998], [-4.195, -1.841, 11.039], [-5.199, 2.002, 11.098], [-6.371, -1.475, 11.102], [-2.131, -0.801, 11.646], [-5.186, -3.83, 12.063], [-7.52, -3.284, 12.21], [-6.258, 0.411, 12.436], [-1.911, 1.075, 12.933], [-3.216, -2.399, 13.001], [-4.132, 1.623, 13.121], [-5.431, -1.824, 13.287], [-3.054, -0.466, 14.132], [-4.251, -4.165, 14.127], [-6.494, -3.559, 14.412], [-5.223, 0.09, 14.558], [-2.215, -2.833, 14.975], [-3.469, -6.457, 14.936], [-6.34, -1.584, 15.681], [-5.027, 2.082, 15.669], [-2.028, -0.832, 16.199], [-3.308, -4.495, 16.212], [-5.475, -3.886, 16.501], [-4.197, -0.254, 16.566], [-1.878, 1.125, 17.438], [-3.165, -2.497, 17.38], [-5.334, -1.914, 17.734], [-4.034, 1.734, 17.744], [-1.014, -1.173, 18.237], [-2.318, -4.828, 18.273], [-5.151, 0.092, 18.994], [-6.448, -3.525, 19.007], [-3.432, -6.422, 19.504], [-2.147, -2.824, 19.387]]}}], "notes_on_the_results": {"notes": ["the search could add or remove atoms at the chemical potentials given, as if from a reservoir, and the interface energy includes what that gained; had the two crystals been their only source, with pure elements left over, the same cells would give 3.82 J/m², or less if those elements reacted in turn"]}, "run_times": ["structure search with the learned potential PET-MAD, 5 runs (172 to 259 atoms): 1,009 to 2,083 s each on 16 vCPUs (AMD EPYC).", "r²SCAN relaxation in our DFT code, 4 runs (172 to 259 atoms): 203 to 1,214 s each on 16 vCPUs (AMD EPYC, Intel Xeon).", "r²SCAN single point in our DFT code (258 atoms): 1,789 s on 16 vCPUs (AMD EPYC).", "r²SCAN single point in our DFT code, 3 runs (172 to 259 atoms): 94 to 217 s each on 16 vCPUs (AMD EPYC, Intel Xeon)."]}